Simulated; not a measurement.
{"title": "Selective deposition: the packing of a layer of BuSH [butanethiol] on Si(100)-(2×1), with one OH and one H on each dimer, and every OH on the same side of the row", "series": [{"series": "Selective deposition: a layer of BuSH [butanethiol] on each surface", "what_changes": "the surface"}, {"series": "Selective deposition: a layer of each inhibitor on Si(100)-(2×1), with one OH and one H on each dimer, and every OH on the same side of the row", "what_changes": "the inhibitor"}], "layer": "a layer of C₄H₉S from BuSH, held by S–Si bonds, in place of some of the face's OH", "equation": "BuSH + OH* → C₄H₉S* + H₂O", "notation": "A star marks what is bound to the surface.", "method": {"slab": "The slab was cut from the bulk crystal, with 7 atomic layers and an H-capped back. The lowest 2 layers and their H are held. The best arrangements from annealing with the learned potential PET-MAD-S were at most 0.01 eV lower in DFT. For this record DFT relaxed all but the 32 held atoms of the slab's 84 (Si₅₆H₂₄O₄), in a periodic cell of 10.87 by 10.87 Å at 90° (1.18 nm²) that is 32.5 Å high.", "dft": "Plane-wave PAW DFT, with a cutoff of 540 eV (around which the plane waves fade out), a 2×2 mesh of k-points shifted from Γ by 0.5 and 0.5 of a step, Gaussian smearing of 0.01 eV and a dipole correction. Each gas is one molecule in a box, at the same cutoff. Structures were converged on r²SCAN+rVV10's own forces, nearly always to 0.04 eV/Å, and to 0.1 unless a doubt says otherwise, by our optimiser, in which a learned potential only chooses the next point. Each energy is then a single point with a search for lower electronic states, magnetic ones included. The values in HSE06-D3(BJ), optB88-vdW, rev-vdW-DF2 and ωB97M-V are such single points on r²SCAN+rVV10's structures, and not those methods' own minima or saddles.", "form": "Its form is the product of a first reaction on the clean face: condensation of its S–H with the face's O–H group.", "search": "Molecules were added one at a time, from 333 starts in all, which the potential PET-MAD (PET-MAD-S 1.6, learned from r²SCAN without spin), with D3(BJ) added, relaxed and ranked. In that search each took the lowest site that was left, and the earlier ones kept theirs, though DFT may have preferred other sites at each coverage. The best were also annealed from 450 K with a second learned potential. At each listed coverage DFT took a few steps from the best few of each search, and relaxed the lowest. A lower packing may exist."}, "known_errors": ["This method's transition states missed our check against measurements: r²SCAN+rVV10 put 18 of 19, mostly of small molecules on silicon and metals, lower against the gas than experiments do, and was off by 0.38 eV on average (76% of their mean size, or 3.7 decades in a rate at 250 °C), and rev-vdW-DF2 by 0.30 eV (59%). A second check judged r²SCAN+rVV10's mean errors by pass marks that we fixed beforehand. Its measurements are mostly of small molecules, and its desorptions mostly of weakly bound ones, near 200 K. The 55 free-energy barriers to desorption from metals were 22% off, mostly too high, which passes, but is no better than guessing one value for all (rev-vdW-DF2 was 30% off, mostly too low, and misses). Without Au and Ag r²SCAN+rVV10's error is 32%, which would miss. The 31 on bare oxides and graphite were 18% off, which passes (rev-vdW-DF2 was 29% off, and misses). The 20 prefactors of desorption were 1.5 decades off, mostly too high, which only just passes, but is no better than guessing one value for all. The 16 free-energy barriers to a first reaction on metals were 26% off, mostly too low, which misses (rev-vdW-DF2 was 26% off, mostly too low, and misses). The 14 free-energy barriers to a layer's decomposition on metals were 51% off, mostly too high, which misses, and is no better than guessing one value for all (rev-vdW-DF2 was 50% off, and misses). The worst was four times too high, in a perfect layer that left its fragments no free site, and 3 more layers gave no value. The 10 chances that a precursor reacts at a collision were 4.2 decades off, too high in 8, which misses, and is no better than guessing one value for all (rev-vdW-DF2 was 4.0 decades off, too high in 8, and misses). About half of those references are our estimates from the dose that saturates a face, whereas the calculation is for its best site. The 12 chances that H₂ or CH₄ reacts at a collision with a metal were 1.6 decades off, too high in 12, which passes (rev-vdW-DF2 was 1.0 decades off, too high in 10, and passes). The 43 full layers' densities were 27% off, which misses. On metals the outcome was right for 42 of 43 molecules that react on heating, and 18 of 27 that leave whole, which misses. Another 5 of its slowest cases hadn't ended. No rate was checked for a precursor of Mo, Ru or Hf, on a native oxide, or for any precursor on a layer.", "Of 30 random early layers that were searched again, twice as hard and from another seed, 28 (nine on conductors) were compared in r²SCAN+rVV10, as the other two had since been given another form. The full layer's count changed in 10 (36%), by one molecule in seven and by two in three, so its density is rough. At the same coverage the mean energy of adding moved by 0.05 eV on average (4% of its mean size), either way. The first molecule's moved by over 0.1 eV in five, and by 0.69 eV (32%) at most.", "Every molecule takes one form, that of the first on the clean face, and counts only if it lies about as close to the face as that. Later reactions, such as further bonds to the face or cross-links, are left out, as are the barriers to adding each molecule. The cell holds a whole number of molecules, so the density comes in steps of 0.85 per nm². A real layer has disorder and gaps that so small a cell can't show.", "Energies are electronic ones, extrapolated to no smearing, with no zero-point, thermal or entropy terms and no spin–orbit coupling. They hold for this slab and coverage, and the slab's size wasn't varied for this case.", "These are calculated steps on ideal slabs, and no forecast of whether or where a film grows, even where the methods agree. A rule that we built on such steps called 22 of 50 published cases of selective deposition rightly (44%), where always saying “no selectivity” gets 25."], "coverages": {"about": "An energy of adding is the equation's, for each molecule that was added since the row before, and is negative where that is favourable. Heights are those of each molecule's top atom above the clean face's four highest heavy atoms. The hidden share and the widest opening (a circle's diameter) are of the molecules' van der Waals spheres, seen from straight above. The spacing is the mean distance to the nearest molecule's foot. Charges are Bader's, for each molecule's largest fragment. All but the energies are r²SCAN+rVV10's.", "in_order": [{"molecules": 0, "per_nm2": 0.0, "protons_on_the_face": {"O–H": 4}, "dipole_e_Å": 0.22, "levels_from_the_vacuum_eV": {"highest_filled": -4.92, "lowest_empty": -3.38}}, {"molecules": 1, "per_nm2": 0.8, "energy_of_adding_eV": {"r²SCAN+rVV10": -0.21, "rev-vdW-DF2": -0.25, "optB88-vdW": -0.3, "HSE06-D3(BJ)": -0.4, "ωB97M-V": -0.24}, "bonds_to_the_face": {"S–Si": {"for_each_molecule": 1.0, "mean_Å": 2.15}}, "heights_Å": [3.8], "spacing_Å": 10.9, "hidden_share": 0.28, "widest_opening_Å": 8.6, "charge_e": -0.67, "protons_on_the_face": {"O–H": 3}, "dipole_e_Å": 0.28, "levels_from_the_vacuum_eV": {"highest_filled": -4.84, "lowest_empty": -3.26}}, {"molecules": 2, "per_nm2": 1.7, "bonds_to_the_face": {"S–Si": {"for_each_molecule": 1.0, "mean_Å": 2.15}}, "heights_Å": [3.4, 3.6], "spacing_Å": 7.0, "hidden_share": 0.53, "widest_opening_Å": 3.9, "charge_e": -0.67, "protons_on_the_face": {"O–H": 2}, "dipole_e_Å": 0.22, "levels_from_the_vacuum_eV": {"highest_filled": -4.91, "lowest_empty": -3.33}}, {"molecules": 3, "per_nm2": 2.5, "bonds_to_the_face": {"S–Si": {"for_each_molecule": 1.0, "mean_Å": 2.14}}, "heights_Å": [4.4, 4.5, 4.5], "spacing_Å": 4.1, "hidden_share": 0.74, "widest_opening_Å": 3.1, "charge_e": -0.67, "protons_on_the_face": {"O–H": 1}, "dipole_e_Å": 0.16, "levels_from_the_vacuum_eV": {"highest_filled": -4.91, "lowest_empty": -3.41}}, {"molecules": 4, "per_nm2": 3.4, "is": "the full layer", "bonds_to_the_face": {"S–Si": {"for_each_molecule": 1.0, "mean_Å": 2.14}}, "heights_Å": [4.3, 4.5, 4.5, 5.5], "spacing_Å": 3.8, "hidden_share": 0.88, "widest_opening_Å": 2.7, "charge_e": -0.67, "dipole_e_Å": 0.26, "levels_from_the_vacuum_eV": {"highest_filled": -4.66, "lowest_empty": -3.24}}]}, "full_layer": {"criterion": "By our own criterion the layer is full once further molecules would each gain over 0.5 eV less than the first, on average. That is the least limit that we use.", "molecules": 4, "per_nm2": 3.4, "beyond": "The search saw no open site left of the sort that this form needs.", "count_by_each_method_among_the_listed_coverages": {"r²SCAN+rVV10": 4, "rev-vdW-DF2": 4, "optB88-vdW": 4, "HSE06-D3(BJ)": 4, "ωB97M-V": 4}}, "values": [{"quantity": "the energy of adding the first molecule", "eV": {"r²SCAN+rVV10": -0.21, "rev-vdW-DF2": -0.25, "optB88-vdW": -0.3, "HSE06-D3(BJ)": -0.4, "ωB97M-V": -0.24}, "agreement": "The slab's 5 methods with dispersion agree on the sign, and span 0.19 eV, or 90% of r²SCAN+rVV10's value."}, {"quantity": "the mean energy of adding a molecule, up to the full layer", "eV": {"r²SCAN+rVV10": -0.15, "rev-vdW-DF2": -0.19, "optB88-vdW": -0.28, "HSE06-D3(BJ)": -0.34, "ωB97M-V": -0.23}, "agreement": "The slab's 5 methods with dispersion agree on the sign, and span 0.19 eV, or 127% of r²SCAN+rVV10's value."}], "structure": {"about": "The full layer as r²SCAN+rVV10 relaxed it, in Å, without the hydrogens on carbon. The vacuum lies along +z.", "cell_in_the_plane": [[10.87, 0.0], [0.0, 10.87]], "molecules": ["C 4.14 11.76 20.18; C 3.98 11.14 18.80; C 4.87 9.91 18.61; C 4.70 9.29 17.24; S 5.81 7.84 17.06", "C 7.00 14.64 20.19; C 6.84 14.02 18.80; C 7.70 12.78 18.61; C 7.56 12.19 17.22; S 8.54 10.65 17.10", "C -1.10 6.77 19.94; C -1.36 6.05 18.63; C -0.53 4.78 18.50; C -0.62 4.14 17.12; S 0.40 2.62 17.07", "C 3.37 6.76 21.36; C 3.65 6.49 19.89; C 3.35 5.05 19.49; C 3.64 4.72 18.04; S 2.62 5.72 16.89"], "atoms_of_the_face_that_they_are_bonded_to": "Si 3.20 4.97 14.96; Si 5.97 7.60 14.95; Si 8.71 10.32 15.00; Si 0.54 2.21 14.97"}, "notes_on_the_results": {"doubts": ["By r²SCAN+rVV10 this form wouldn't be taken up in 100 s at 100 Pa and then stay for a second, between 100 and 300 °C, so the layer may not form."]}, "run_times": ["search for a layer's packing with the learned potential PET-MAD and D3(BJ), 5 runs (98 to 154 atoms): 2 to 447 s each on 32 vCPUs (AMD EPYC).", "r²SCAN+rVV10 relaxation, with the learned potential PET-MAD choosing the steps, 3 runs (84 to 120 atoms): 47 to 86 s each on 16 vCPUs (AMD EPYC, Intel Xeon).", "r²SCAN+rVV10 single point, with a search for lower electronic states, 7 runs (84 to 132 atoms): 67 to 191 s each on 16 vCPUs (AMD EPYC, Intel Xeon).", "anneals by molecular dynamics, and relaxations with a learned potential, and not DFT, 4 runs (96 to 132 atoms): 69 to 121 s each on one shared H100.", "r²SCAN+rVV10 start of a relaxation, with the learned potential PET-MAD choosing the steps, 20 runs (96 to 132 atoms): 34 to 153 s each on 16 vCPUs (AMD EPYC, Intel Xeon).", "r²SCAN+rVV10 relaxation of a molecule in the DFT code, with the learned potential PET-MAD choosing the steps, 2 runs (3 to 15 atoms): 15 to 24 s each on 8 vCPUs (AMD EPYC).", "r²SCAN+rVV10 single point of a molecule in the DFT code, with a search for lower electronic states, 2 runs (3 to 15 atoms): 22 to 27 s each on 8 vCPUs (AMD EPYC, Intel Xeon).", "search for a layer's weakest molecule with the learned potential PET-MAD and D3(BJ) (140 atoms): 77 s on 16 vCPUs (AMD EPYC).", "rev-vdW-DF2 single point, with a search for lower electronic states, 5 runs (84 to 132 atoms): 63 to 187 s each on 16 vCPUs (AMD EPYC, Intel Xeon).", "optB88-vdW single point, with a search for lower electronic states, 5 runs (84 to 132 atoms): 51 to 120 s each on 16 vCPUs (AMD EPYC, Intel Xeon).", "HSE06-D3(BJ) single point, with a search for lower electronic states, 5 runs (84 to 132 atoms): 361 to 506 s each on 16 vCPUs (AMD EPYC, Intel Xeon).", "ωB97M-V single point, with a search for lower electronic states, 5 runs (84 to 132 atoms): 1,141 to 5,209 s each on 16 vCPUs (AMD EPYC, Intel Xeon).", "rev-vdW-DF2 single point of a molecule in the DFT code, with a search for lower electronic states, 2 runs (3 to 15 atoms): 11 to 24 s each on 8 vCPUs (AMD EPYC).", "optB88-vdW single point of a molecule in the DFT code, with a search for lower electronic states, 2 runs (3 to 15 atoms): 10 to 21 s each on 8 vCPUs (AMD EPYC).", "HSE06-D3(BJ) single point of a molecule in the DFT code, with a search for lower electronic states, 2 runs (3 to 15 atoms): 11 to 27 s each on 8 vCPUs (AMD EPYC).", "ωB97M-V single point of a molecule in the DFT code, with a search for lower electronic states, 2 runs (3 to 15 atoms): 30 to 72 s each on 8 vCPUs (AMD EPYC)."]}